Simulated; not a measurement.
{"formula": "AgCrSe2", "space_group": "P-3m1", "property": "magnetocrystalline anisotropy and orbital moments", "method": {"name": "r²SCAN with spin–orbit coupling, in the projected form, by second variation", "program": "dft", "known_error": "On insulators with first-row d³ or high-spin d⁵ ions in our tests, it missed the measured anisotropy by up to 0.35 meV per magnetic atom. On eight of those in the DFT code, second variation missed by up to 0.13 meV, which was half of that crystal's measured value, and gave the wrong sign for one with a tiny anisotropy. r²SCAN has no unique form for spins that can tilt. On 60 random magnets with small cells, in the DFT code but with older PAW data and coarser k-meshes, the spin–orbit part in its multicollinear form, which we trust less, differed from the projected form's by a median of 21%, and had the other sign for 6. In the projected form, second variation came within 10% of self-consistent runs for 56 of the 58 of those that had both."}, "notes": ["The anisotropy is for 0 K, and includes the dipolar energy. We haven't tested the orbital moments against measurements.", "The remaining notes are on the crystal's structure and ground state.", "The crystal lies 15 meV per atom above another structure of this formula, a measured one (COD 9012117) in space group R3m.", "r²SCAN can choose the wrong magnetic order, or give one to a crystal that really has none."], "caution": "Some of these results are doubtful; see the notes after them.", "values": {"anisotropy_constant_MJ_per_m3": -0.055, "anisotropy_energy_meV_per_magnetic_atom": -0.027, "easy_plane_at_right_angles_to": "c", "direction_is_clear_of_the_known_error": false, "spin_magnetisation_T": 0.44, "orbital_moments_μB": {"spins along c": {"Ag": 0.002, "Cr": -0.001, "Se": 0.005}, "spins along a": {"Ag": 0.002, "Cr": -0.005, "Se": 0.004}}}, "measured": ["Measured on AgCrSe2 (hexagonal delafossite-type, polar R3m): saturation moment per atom 0.7 μB (single crystal, in a saturating field, pulsed-field magnetization)."], "structure": {"cell": {"a": 3.749, "c": 6.522}, "sites": [["Ag", "1a", 0, 0, 0], ["Cr", "1b", 0, 0, 0.5], ["Se", "2d", "1/3", "2/3", 0.2879]], "relaxed_in": "r²SCAN", "starting_structure": "a calculated one from the Open Quantum Materials Database"}, "ground_state": {"method": "r²SCAN", "program": "dft", "energy_above_hull_meV_per_atom": 15, "magnetic_order": "ferromagnetic"}, "notes_on_the_results": {"notes": ["Spin–orbit coupling is added to the collinear state by second variation. In r²SCAN the spin moments within atomic spheres are Cr 2.97, Se −0.09 μB. Without spin–orbit coupling, and on a rough k-mesh, the gap is about 0.4 eV.", "The spins come out lying in the plane at right angles to c. Along c they cost 0.0270 meV per magnetic atom more, so K = −0.055 MJ/m³, to within about 0.004 from the k-points and their smearing. K is less than semilocal functionals usually miss by in an insulator, so which direction is easier isn't settled.", "In meV per magnetic atom, the energy along a less that along c is made of +0.015 from spin–orbit coupling in second variation and −0.042 from the dipolar fields between the atoms (without a sample's shape). Half the change in each element's spin–orbit energy is Ag +0.010, Cr −0.007, Se +0.014. That splits what two elements cause together equally between them, and would add up to the first part if second order were exact.", "Orbital moments are means over a site's atoms, projected on orthogonalised (Löwdin) atomic orbitals, in second variation, and positive where parallel to the atom's spin.", "The anisotropy field 2|K|/M would be 0.312 T, but no field, magnetic hardness or energy product is given as a value, since K's sign isn't settled.", "The dipolar part is summed over the spin density of the run without spin–orbit coupling. It leaves out each atom's field on itself, taking an atom to be all the points that lie nearest to it. With touching spheres as the atoms, it would be −0.041 meV per magnetic atom, in place of −0.042.", "In its projected form, r²SCAN sees the spin density only along the direction that is being tested, so a tilt of the spins away from that direction has no exchange field.", "The finest k-mesh has 1,568 points, with a smearing of 0.05 eV. The directions are compared by their free energies at that smearing. The PAW data and the cutoff, of 528 eV, are the defaults of the DFT code.", "The remaining notes are on the crystal's structure and ground state.", "The gap depends on the magnetic order: on the k-points of the final runs in r²SCAN, an order with opposed spins at +2.5 meV per Cr has a gap about 0.3 eV wider than the given order's.", "Calculated moments can open a gap as narrow as this crystal's in one that is really a metal, as r²SCAN's do in TaSe₂, though a real gap may also be wider."]}, "run_times": {"this_property": ["r²SCAN single point (4 atoms, 196 k-points, spin-polarised): 9 s on 4 vCPUs (Intel Xeon).", "NumPy and SciPy, dipolar sum over the spin density: 2 s on 4 vCPUs (Intel Xeon).", "r²SCAN single point with force-theorem magnetic anisotropy, continued from the converged state (4 atoms, 196 k-points, 1,568-point k-mesh for the non-self-consistent bands, spin-polarised): 49 s on 4 vCPUs (Intel Xeon).", "Together these used 4.0 vCPU-minutes."]}}